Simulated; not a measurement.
{"formula": "FeIr3", "space_group": "I4/mmm", "property": "magnetic ground state among collinear orders", "method": {"name": "r²SCAN", "program": "dft", "known_error": "On metals of V to Ni other than oxides and halides in our tests, it told rightly whether a magnet has a net moment or is an antiferromagnet in 82 of 96, made strong magnets' net moments 14% too large on average, and gave moments to 13 of 22 that have no magnetic order. Its competing phases and elements may have used one too. Put on one zero, their energies agreed within 0.13 meV per atom in nine of ten, but about one magnetic run in fifty ended in another state."}, "notes": ["The moments are spins alone, and a site's is that within a sphere whose radius is about 0.4 of its atom's shortest bond.", "A label such as Ir1 counts that element's sites, in the structure's order.", "The values with spin–orbit coupling rest on a further run, with no atom moved and the spins started along c. All the others leave it out.", "The polarisation is averaged over about 0.1 eV.", "Moments that are too large can reverse the polarisation's sign, as they do in iron.", "r²SCAN puts the magnetic metals Cr, Fe and Co too low in energy beside many of their compounds, so one that has been made can seem unstable, most of all where that element is among its competing phases.", "In our tests r²SCAN made most magnetic metals' net moments too large, a few by over half. A weak moment can be several times too large, and even a large one may not be real."], "caution": "Some of these results are doubtful; see the notes after them.", "values": {"magnetic_order": "ferromagnetic", "kind_of_order_is_decided_in_this_method": true, "net_moment_μB_per_formula_unit": 3.54, "magnetisation_T": 0.75, "site_moments_μB": {"Fe": 3.22, "Ir1": 0.15, "Ir2": 0.15}, "spin_polarisation_at_fermi_level_percent": 1, "with_spin_orbit": {"sizes_of_spin_moments_μB": {"Fe": 3.2, "Ir": 0.15}, "net_spin_moment_μB_per_formula_unit": 3.53}, "without_it_on_the_same_k_points": {"sizes_of_spin_moments_μB": {"Fe": 3.22, "Ir": 0.15}, "net_spin_moment_μB_per_formula_unit": 3.55}, "list_of_orders": [{"order": "parallel spins", "energy_meV_per_magnetic_atom": 0}, {"order": "spins opposed in half of the Fe–Fe pairs at 3.81 Å, half at 4.66 Å and all at 5.39 Å", "energy_meV_per_magnetic_atom": 12.1}, {"order": "spins opposed in half of the Fe–Fe pairs at 3.81 Å, half at 4.66 Å and half at 5.39 Å", "energy_meV_per_magnetic_atom": 13.1}, {"order": "spins opposed in half of the Fe–Fe pairs at 3.81 Å, 1/4 at 4.66 Å and half at 5.39 Å", "energy_meV_per_magnetic_atom": 21}, {"order": "spins opposed in all of the Fe–Fe pairs at 3.81 Å, half at 4.66 Å and none at 5.39 Å", "energy_meV_per_magnetic_atom": 82}]}, "structure": {"cell": {"a": 3.813, "c": 7.587}, "sites": [["Fe", "2a", 0, 0, 0], ["Ir", "2b", 0, 0, 0.5], ["Ir", "4d", 0, 0.5, 0.25]], "relaxed_in": "r²SCAN", "starting_structure": "a calculated one from the Materials Project"}, "ground_state": {"method": "r²SCAN", "program": "dft", "energy_above_hull_meV_per_atom": 16}, "notes_on_the_results": {"notes": ["By their coarse meshes of k-points, the list's energies can be several meV off.", "This is the lowest state found from eight collinear starts. The list's distances and energies, per Fe, are from rougher runs with fewer k-points, on the structure relaxed from parallel spins. With the two compared states relaxed and with the full k-points, the best other state lies 5.1 meV per Fe higher. The list leaves out further states, from +96 up.", "By our own fit to the orders' energies, the couplings compete. So a non-collinear order, which this search leaves out, is likely to be lower."]}}